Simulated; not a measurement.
{"formula": "InGaP2S8", "space_group": "P222", "property": "phonon spectrum", "method": {"name": "harmonic phonons by finite displacements in r²SCAN+rVV10", "program": "Our DFT code for the forces and phonopy 4.13 for the interpolation, with our own scripts for the force constants and sums", "known_error": "In our tests of r²SCAN, 11 of 136 crystals with a measured structure had an imaginary mode, and in 7 crystals whose lowest mode was at 20i to 73i cm⁻¹, VASP's lay within 9 cm⁻¹ of it."}, "notes": ["The force constants are from frozen waves at 8 distinct wavevectors, on a superlattice that is at least 11 Å across.", "The LO–TO splitting is from Born charges and ε∞ found by perturbation theory in our DFT code with r²SCAN.", "The optical frequencies at Γ are without the shift of the longitudinal modes.", "The zone's boundary is listed only where a wave doubles the cell.", "The dispersion's lines are in the reciprocal axes of the conventional cell, and run from Γ up to the wave that doubles the primitive cell. A point with * is interpolated, which is least sure for the lowest branches, and can make a real mode imaginary. At ζ = 0 the longitudinal modes have their shift for that direction.", "A negative frequency is an imaginary one.", "Wavevectors q are in the reciprocal axes of the conventional cell.", "The remaining notes are on the crystal's structure and ground state.", "The gap in r²SCAN+rVV10 is typically 20 to 30% too narrow, by our tests."], "caution": "Some of these results are doubtful; see the notes after them.", "values": {"has_imaginary_modes": true, "most_imaginary_frequency_cm-1": -16, "most_imaginary_at": "q = (1/2, 0, 0)", "highest_frequency_cm-1": 586, "optical_frequencies_at_gamma_cm-1": [32, 37, 49, 64, 66, 79, 91, 105, 113, 135, 147, 194, 195, 195, 211, 249, 287, 304, 307, 312, 334, 335, 340, 368, 378, 407, 421, 525, 528, 533, 538, 559, 561], "highest_longitudinal_frequency_at_gamma_cm-1": 582, "frequencies_at_zone_boundary_cm-1": {"q = (1/2, 0, 0)": [-16, 27, 32, 45, 56, 70, 73, 79, 81, 83, 101, 132, 133, 187, 196, 196, 201, 205, 214, 249, 303, 309, 324, 324, 334, 368, 380, 382, 407, 434, 524, 529, 542, 543, 554, 586], "q = (0, 0, 1/2)": [5, 24, 27, 32, 34, 36, 60, 69, 75, 101, 104, 110, 141, 145, 192, 197, 199, 208, 249, 287, 305, 307, 314, 334, 335, 340, 368, 378, 408, 421, 529, 533, 535, 542, 558, 560], "q = (0, 1/2, 0)": [5, 22, 28, 33, 35, 54, 56, 86, 89, 105, 114, 131, 141, 160, 190, 195, 195, 202, 212, 287, 303, 307, 312, 336, 340, 365, 367, 378, 413, 421, 527, 533, 539, 554, 555, 574], "q = (0, 1/2, 1/2)": [19, 27, 28, 36, 45, 49, 64, 66, 96, 101, 113, 138, 141, 153, 191, 198, 198, 200, 209, 287, 303, 307, 312, 336, 340, 365, 365, 378, 413, 421, 531, 533, 538, 553, 560, 569], "q = (1/2, 0, 1/2)": [19, 29, 32, 57, 57, 58, 70, 76, 76, 85, 105, 131, 138, 188, 192, 198, 198, 206, 216, 249, 303, 309, 324, 324, 334, 367, 379, 383, 407, 434, 524, 530, 538, 546, 555, 582], "q = (1/2, 1/2, 0)": [34, 46, 50, 58, 59, 70, 75, 78, 82, 94, 129, 132, 151, 186, 195, 195, 196, 201, 205, 218, 305, 307, 324, 325, 362, 365, 378, 378, 412, 433, 537, 540, 546, 551, 560, 572], "q = (1/2, 1/2, 1/2)": [36, 37, 49, 57, 60, 71, 76, 80, 80, 100, 128, 133, 150, 185, 191, 197, 199, 199, 206, 217, 305, 307, 324, 325, 362, 365, 378, 380, 412, 433, 538, 539, 548, 549, 559, 572]}, "dispersion_cm-1": {"(ζ, 0, 0)": {"ζ = 0": [0, 0, 0, 32, 37, 49, 65, 66, 79, 93, 105, 113, 135, 147, 194, 195, 195, 211, 249, 297, 304, 308, 312, 334, 335, 340, 368, 405, 407, 421, 525, 528, 538, 538, 561, 582], "ζ = 1/4*": [4, 18, 29, 35, 52, 67, 72, 77, 94, 95, 100, 107, 134, 144, 195, 196, 198, 213, 249, 264, 304, 308, 316, 332, 334, 359, 368, 397, 407, 429, 524, 529, 540, 541, 558, 584], "ζ = 1/2": [-16, 27, 32, 45, 56, 70, 73, 79, 81, 83, 101, 132, 133, 187, 196, 196, 201, 205, 214, 249, 303, 309, 324, 324, 334, 368, 380, 382, 407, 434, 524, 529, 542, 543, 554, 586]}, "(0, ζ, 0)": {"ζ = 0": [0, 0, 0, 33, 37, 49, 64, 66, 79, 91, 105, 114, 135, 147, 194, 195, 195, 211, 265, 287, 304, 307, 312, 334, 335, 340, 378, 384, 407, 421, 525, 533, 538, 541, 559, 575], "ζ = 1/4*": [7, 15, 31, 33, 47, 55, 61, 76, 90, 95, 105, 117, 134, 147, 194, 195, 196, 212, 239, 287, 303, 307, 312, 335, 340, 348, 378, 379, 411, 421, 526, 533, 538, 548, 557, 574], "ζ = 1/2": [5, 22, 28, 33, 35, 54, 56, 86, 89, 105, 114, 131, 141, 160, 190, 195, 195, 202, 212, 287, 303, 307, 312, 336, 340, 365, 367, 378, 413, 421, 527, 533, 539, 554, 555, 574]}, "(0, 0, ζ)": {"ζ = 0": [0, 0, 0, 32, 37, 49, 64, 70, 79, 91, 108, 113, 135, 147, 194, 195, 195, 211, 249, 287, 305, 307, 314, 334, 335, 340, 368, 378, 407, 421, 528, 533, 535, 542, 559, 561], "ζ = 1/4*": [4, 13, 18, 33, 34, 45, 62, 70, 77, 97, 106, 112, 138, 146, 193, 196, 197, 210, 249, 287, 305, 307, 314, 334, 335, 340, 368, 378, 407, 421, 529, 533, 535, 542, 559, 561], "ζ = 1/2": [5, 24, 27, 32, 34, 36, 60, 69, 75, 101, 104, 110, 141, 145, 192, 197, 199, 208, 249, 287, 305, 307, 314, 334, 335, 340, 368, 378, 408, 421, 529, 533, 535, 542, 558, 560]}}, "density_of_states": {"bin_width_cm-1": 40, "percent_of_modes": [8, 14, 10, 7, 8, 6, 2, 8, 7, 7, 6, 0, 0, 13, 4], "percent_imaginary": "<0.1"}, "mean_frequency_cm-1": null, "zero_point_energy_meV_per_atom": null, "vibrational_entropy_J_per_K_mol_atoms": null, "isochoric_heat_capacity_J_per_K_mol_atoms": null}, "structure": {"cell": {"a": 5.743, "b": 6.104, "c": 9.228}, "sites": [["In", "1a", 0, 0, 0], ["Ga", "1g", 0, 0.5, 0.5], ["P", "1c", 0, 0.5, 0], ["P", "1h", 0.5, 0.5, 0.5], ["S", "4u", 0.2103, 0.2975, 0.1236], ["S", "4u", 0.278, 0.299, 0.6149]], "relaxed_in": "r²SCAN+rVV10", "starting_structure": "a calculated one, made by putting other elements into a structure from the Materials Project or the Crystallography Open Database and relaxing it with the learned potential PET-OMat"}, "ground_state": {"method": "r²SCAN+rVV10", "program": "our DFT code", "energy_above_hull_meV_per_atom": 80, "magnetic_order": "none"}, "notes_on_the_results": {"notes": ["There are imaginary modes at 1 of the 8 wavevectors that were calculated. The lowest calculated mode is 16i cm⁻¹ at q = (1/2, 0, 0). It has 59% of its kinetic energy on S and 31% on In. S moves furthest. So the crystal would probably distort at 0 K, unless zero-point motion prevents it. Heat can make such a structure stable, which harmonic phonons can't show.", "The sums over the modes don't count as values, since they need every mode to be real. With every imaginary mode taken as a real one of the same size, the sums over the zone give a mean frequency of 256 cm⁻¹, a zero-point energy of 47.7 meV per atom, and at 298 K an entropy of 30.0 and a heat capacity of 21.2 J/(K·mol of atoms). The lowest gap in the spectrum runs from 297 to 303 cm⁻¹."]}, "run_times": {"this_property": ["Our DFT code, r²SCAN+rVV10 single point (12 atoms, 64 k-points): 31 s on 4 vCPUs (Intel Xeon).", "Our DFT code, r²SCAN+rVV10 single point, 90 runs: from 7 s (12 atoms, 64 k-points) to 16 s (24 atoms, 32 k-points) on 16 vCPUs, summing to 18 min.", "Our DFT code, r²SCAN DFPT permittivity and Born charges with their ground state (12 atoms, 75 k-points, further k-points of its own for the field's response): 29 s on 4 vCPUs (Intel Xeon 6975P-C).", "phonopy, phonon spectrum and thermal properties from given force constants (12 atoms): 3 s on 4 vCPUs (AMD EPYC).", "phonopy, phonon density of states from given force constants (12 atoms): 2 s on 4 vCPUs (AMD EPYC).", "phonopy, phonon dispersion from given force constants (12 atoms): 2 s on 4 vCPUs (AMD EPYC).", "Together these used 4.8 vCPU-hours."]}}